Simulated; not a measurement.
{"formula": "WO3", "space_group": "P-42_1m", "property": "effective masses", "method": {"name": "r²SCAN without spin–orbit coupling or phonons, as the bare bands' conductivity masses, averaged over each edge's carriers at 300 K", "program": "The DFT code and BoltzTraP2 26.3.1", "known_error": "In our tests against HSE06 with spin–orbit coupling, r²SCAN's mean masses were 8% off for the electrons of 12 semiconductors and 13% off for the holes of nine, which were mostly too light."}, "notes": ["A carrier's mass is the harmonic mean over directions.", "The distance to the next band is the least at one k-point, among the states within 0.1 eV of the edge.", "Spin–orbit coupling on its heavy atoms can change the masses markedly.", "Values are capped at 50 mₑ. A heavier mass is only rough, and the interpolation's noise can make it far too light.", "The remaining notes are on the crystal's structure and ground state.", "The gap in r²SCAN is typically 20 to 30% too narrow, by our tests."], "values": {"electron_mass_mₑ": 0.4, "electron_masses_by_direction_mₑ": {"in the ab plane": 0.26, "along c": "over 50"}, "electron_density_of_states_mass_mₑ": 1.4, "effective_density_of_conduction_states_at_300_K_per_cm3": 4.3e+19, "conduction_bottom_at": "Γ", "distance_to_the_next_conduction_band_eV": 0.45, "hole_mass_mₑ": 1.7, "hole_masses_by_direction_mₑ": {"in the ab plane": 1.1, "along c": "over 50"}, "hole_density_of_states_mass_mₑ": 4.9, "effective_density_of_valence_states_at_300_K_per_cm3": 2.7e+20, "valence_top_at": "Z", "distance_to_the_next_valence_band_eV": 0.1}, "measured": ["Measured on WO3 (P21/c): electron mass 0.9 m_e (298 K, approximate value)."], "structure": {"cell": {"a": 7.563, "c": 3.901}, "sites": [["W", "4e", 0.2309, 0.7309, 0.0598], ["O", "4e", 0.2438, 0.7438, 0.5093], ["O", "8f", 0.0057, 0.2509, 0.005]], "relaxed_in": "r²SCAN", "starting_structure": "a calculated one from the Materials Project"}, "ground_state": {"method": "r²SCAN", "program": "dft", "energy_above_hull_meV_per_atom": 0, "magnetic_order": "none"}, "notes_on_the_results": {"notes": ["Electrons, whose edge lies at Γ: 0.26 mₑ in the ab plane and 130 along c, with a harmonic mean of 0.40. Their density-of-states mass, with all bands and valleys, is 1.44 mₑ. At the edge's own wavevector, the next band lies 0.54 eV higher. Among the states within 0.1 eV of the edge, that vertical distance falls to about 0.45 eV.", "The valence band comes within 0.02 eV of its top at Γ too.", "Holes, whose edge lies at Z: 1.12 mₑ in the ab plane and over 500 along c, with a harmonic mean of 1.68. Their band comes within 0.02 eV of that edge at Γ, where the gap counts as direct. Their density-of-states mass, with all bands and valleys, is 4.89 mₑ. At the edge's own wavevector, the next band lies 0.19 eV lower. Among the states within 0.1 eV of the edge, that vertical distance falls to about 0.10 eV."]}, "run_times": {"this_property": ["r²SCAN single point with band energies (16 atoms, 54 k-points, bands at 36 k-points): 12 s on 4 vCPUs (AMD EPYC).", "r²SCAN single point with band energies, 5 runs (16 atoms, 54 k-points): from 23 s (bands at 162 k-points) to 43 s (bands at 320 k-points) on 16 vCPUs, summing to 2.6 min.", "BoltzTraP2, band interpolation and Boltzmann transport (16 atoms, 6 bands, 663 irreducible k-points): 22 s on 4 vCPUs (AMD EPYC).", "Together these used 44 vCPU-minutes."]}}